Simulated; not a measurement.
{"formula": "LiB6O9F", "space_group": "Pna2_1", "property": "spin–orbit splittings at the band edges", "method": {"name": "r²SCAN with spin–orbit coupling", "program": "dft", "known_error": "In our tests on 11 semiconductors with no atom heavier than tellurium, r²SCAN's split-off energies were typically 5% under the measured ones (in Carrier and Wei, arXiv:cond-mat/0403409), while its gaps are usually too narrow, and its spin splittings have had only one test against measurement (Sakano et al., arXiv:1205.3005)."}, "notes": ["The bands, and so the gap, were made self-consistent with spin–orbit coupling, with no atom moved.", "The remaining notes are on the crystal's structure and ground state.", "The gap in r²SCAN is typically 20 to 30% too narrow, by our tests."], "values": {"r²SCAN_gap_without_the_coupling_eV": 7.2, "r²SCAN_gap_with_the_coupling_eV": 7.2, "valence_top_at": "Γ", "conduction_bottom_at": "Γ", "valence_spin_splitting_meV": 0, "valence_spin_splitting_coefficient_α_eV_Å": "under 0.05", "conduction_spin_splitting_meV": 0, "conduction_spin_splitting_coefficient_α_eV_Å": "under 0.05"}, "structure": {"cell": {"a": 7.62, "b": 8.536, "c": 10.854}, "sites": [["Li", "4a", 0.2364, 0.1978, 0.0005], ["B", "4a", 0.043, 0.4028, 0.167], ["B", "4a", 0.051, 0.6562, 0.2597], ["B", "4a", 0.0627, 0.1497, 0.2586], ["B", "4a", 0.0992, 0.9123, 0.3783], ["B", "4a", 0.1283, 0.8951, 0.9271], ["B", "4a", 0.1354, 0.3914, 0.5876], ["O", "4a", 0.0625, 0.7954, 0.8393], ["O", "4a", 0.0677, 0.0442, 0.9374], ["O", "4a", 0.0647, 0.2906, 0.672], ["O", "4a", 0.0836, 0.5479, 0.5847], ["O", "4a", 0.101, 0.2495, 0.1613], ["O", "4a", 0.1066, 0.745, 0.3535], ["O", "4a", 0.1105, 0.5027, 0.2524], ["O", "4a", 0.1383, 0.0083, 0.2713], ["O", "4a", 0.2486, 0.3328, 0.5042], ["F", "4a", 0.2359, 0.9302, 0.4694]], "relaxed_in": "r²SCAN", "starting_structure": "a calculated one from the Materials Project"}, "ground_state": {"method": "r²SCAN", "program": "dft", "energy_above_hull_meV_per_atom": 0, "magnetic_order": "none"}, "notes_on_the_results": {"notes": ["Without the coupling, neither edge is a threefold level that lies clear of the other bands, so no split-off energy is given.", "Spins at the valence edge: the band's two branches lie within 1 meV of each other. Near Γ they have no splitting that is linear in k, or one with a coefficient under 0.05 eV Å.", "Spins at the conduction edge: the band's two branches lie within 1 meV of each other. Near Γ they have no splitting that is linear in k, or one with a coefficient under 0.05 eV Å."]}, "run_times": {"this_property": ["r²SCAN+SOC single point with band energies (68 atoms, 3×3×3 k-mesh, with a search for the band edges over many further k-points): 4.8 min on 16 vCPUs (AMD EPYC)."]}}